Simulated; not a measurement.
{"formula": "SrCaSn", "space_group": "Pnma", "property": "point defect", "of": {"defect": "interstitial Sn"}, "method": {"name": "HSE06 supercell at one k-point, with the atoms held where r²SCAN left them after a search in PBEsol, and corrected for its size", "program": "VASP 6.6.1, with our DFT code for the band gap and the permittivities, our DFT code for the step to the valence-band top, and pydefect 0.10.1 for the correction", "known_error": "This sort of defect wasn't checked systematically, but donors' levels deeper than 0.1 eV were 0.3 eV from measured ones on average, and anion vacancies' 0.5 eV. Any check of this hybrid's levels against measurement, here or in the notes, used r²SCAN's step from the supercell's highest filled level to the valence-band top. None was repeated with the hybrid's own step, which is used here. That step is calculated in our DFT code, and is taken to be the same in VASP."}, "notes": ["Charges from +4 to −2 were calculated, in a supercell of 48 atoms whose images lie 12.8 Å apart. There, at one mean-value k-point, away from Γ, VASP relaxed 28 defect structures with PBEsol, and then, with r²SCAN, the best at each charge that the defect held. A relaxation stops, often at its first step in the second functional, once it is predicted to gain under 4 meV more in the first or 8 meV in the second, and that gain is counted. One that runs out of steps may have up to 50 meV left. The size correction (after Kumagai and Oba) uses a static permittivity of 22 to 23 by axis.", "Each charge's spin was chosen at a k-point that splits degenerate levels, and in PBEsol unless another came close there, so a higher one may be the true one. Only its likeliest places were calculated, so a lower one may have been missed. Only the nearest neighbours are listed, so longer bonds may be left out."], "caution": "Some of these results are doubtful; see the notes after them.", "values": {"host_band_gap_eV": 0.67, "stable_charges": [1, 0, -2], "further_charges_may_be_stable": true, "transition_levels": [{"charges": "+1/0", "above_valence_band_eV": 0.34, "below_conduction_band_eV": 0.33}, {"charges": "0/-2", "above_valence_band_eV": 0.63, "below_conduction_band_eV": 0.04}]}, "structure": {"cell": {"a": 8.455, "b": 5.17, "c": 9.609}, "sites": [["Sr", "4c", 0.0211, 0.25, 0.1821], ["Ca", "4c", 0.1488, 0.25, 0.5714], ["Sn", "4c", 0.2652, 0.25, 0.8916]], "relaxed_in": "r²SCAN", "starting_structure": "a measured one from the Crystallography Open Database"}, "ground_state": {"method": "r²SCAN", "program": "our DFT code", "energy_above_hull_meV_per_atom": 0, "magnetic_order": "none"}, "notes_on_the_results": {"notes": ["VASP then ran HSE06 on six of the defect's structures and on the perfect cell, with the atoms held. Those are the states that were stable in r²SCAN or might become so, and the hybrid hasn't tested any other charge. The valence-band top is the perfect cell's highest level, moved by HSE06's own step from its k-point to the true top, and the gap of 0.7 eV is HSE06's by our DFT code. These values leave out spin–orbit coupling, which narrows the ground state's gap by 0.04 eV. The step from the perfect cell's highest filled level to the valence-band top is 0.12 eV, by two HSE06 runs in our DFT code on r²SCAN's structures: the perfect supercell at its one k-point, and the crystal's own cell on a k-mesh. Having only one k-point shifts that level, usually downwards through the exact exchange, and counting the step from it cancels that error.", "As the Fermi level rises through the gap, the defect's charge goes from +1 to 0, then −2. (+1/0) lies 0.34 eV above the valence-band top and 0.33 eV below the conduction-band bottom. (0/−2) lies 0.63 eV above the valence-band top and 0.04 eV below the conduction-band bottom. It takes more than one electron at once, but there the charge −1 lies 0.01 eV higher, so near that a negative U isn't shown.", "Counting from the valence-band top, the study from r²SCAN's energies, in the same gap, has (+2/+1) at 0.02 eV; (+1/0) at 0.40 eV; (0/−1) at 0.58 eV; (−1/−2) at 0.66 eV.", "At a charge of +1, with one unpaired electron and 42% of the atoms' spin on one Sn, it has 2 Sn at 2.79 to 2.97 Å, 2 Ca at 2.96 to 3.25 Å and 3 Sr at 3.12 to 3.18 Å. At a charge of 0, it has 2 Sn at 2.83 to 2.97 Å, 2 Ca at 2.95 to 3.15 Å and 3 Sr at 3.10 to 3.18 Å. At a charge of −2, it has 1 Sn at 2.79 Å, 3 Sr at 3.00 to 3.21 Å and 4 Ca at 3.27 to 3.40 Å, and one Sn atom has moved 1.3 Å away from it.", "That near the conduction-band bottom, and at so high a charge, (0/−2) may not lie in the gap at all, given the error of the correction for the cell's size. Not every starting structure settled in the search for a distortion that traps an electron at a charge of +2, so a lower state at a charge of +1 may have been missed.", "The remaining notes are on the crystal's structure and ground state.", "At its size, the gap in r²SCAN is typically 20 to 40% too narrow, by our tests, and can be under half the real one."]}, "run_times": {"this_property": ["Our DFT code, r²SCAN single point, 2 runs (12 atoms): 11 s (24 k-points) and 19 s (90 k-points) on 4 vCPUs (AMD EPYC).", "Our DFT code, HSE06 single point with band energies (12 atoms, 54 k-points, bands at 4 k-points): 2.5 min on 32 vCPUs (AMD EPYC).", "Our DFT code, r²SCAN single point with band energies (12 atoms, 54 k-points, bands at 4 k-points): 13 s on 4 vCPUs (AMD EPYC).", "Our DFT code, r²SCAN DFPT Γ-point phonons, permittivity and Born charges with their ground state (12 atoms, 90 k-points, further k-points of its own for the field's response): 2.3 min on 16 vCPUs (AMD EPYC).", "pydefect, finite-size charge corrections, 33 runs: 2 to 4 s each on 4 vCPUs (AMD EPYC), summing to 85 s.", "Our DFT code, HSE06 single point of the perfect supercell for the step to the valence-band top (48 atoms, 1 k-point): 22 s on 16 vCPUs (Intel Xeon).", "Our DFT code, HSE06 single point with band edges for the step to the valence-band top (12 atoms, 45 k-points): 22 s on 16 vCPUs (Intel Xeon).", "Its runs, timed or not, include those on the perfect crystal, and the semilocal search for the defect's structures."]}}